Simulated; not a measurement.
{"material": "A free film of polar orthorhombic (Pca2₁) Hf0.5Zr0.5O2 with (101) faces, 8 layers of cations thick, at its crystal's own lattice, with 3 × (O replaced by 2 F) on each face of the cell", "series": ["A free film of polar orthorhombic (Pca2₁) Hf0.5Zr0.5O2 with (101) faces, 8 layers of cations thick, at its crystal's own lattice, with both faces ended alike. What changes is the ending.", "A free film of a compound in the phase polar orthorhombic (Pca2₁) with (101) faces, 8 layers of cations thick, at its crystal's own lattice, with 3 × (O replaced by 2 F) on each face of the cell. What changes is the compound.", "A free film of Hf0.5Zr0.5O2 with faces that come from the fluorite cube's {110}, 8 layers of cations thick, at its crystal's own lattice, with 3 × (O replaced by 2 F) on each face of the cell. What changes is the phase and its face.", "A free film of polar orthorhombic (Pca2₁) Hf0.5Zr0.5O2 with (101) faces, 8 layers of cations thick, at its crystal's own lattice, with n × (O replaced by 2 F) on each face of the cell. What changes is the number n."], "method": "Plane-wave PAW DFT in VASP 6.6.1, with static nuclei and a 600 eV cutoff, on a neutral periodic film of Hf8Zr8O26F12 with 14 Å of vacuum and a dipole correction. It was cut from the crystal's r²SCAN+rVV10 structure (indexed on a cell of 5.248, 5.039 and 5.061 Å at 90.0°, 90.2° and 90.0°), with a face of 5.039 × 7.304 Å at 90.0°. Hf and Zr fill alternate planes, which cross the film. Energies are on a 2×1 k-mesh that is shifted off Γ. Levels are on a 2×2 one with Γ, which can miss a band's edge, and so are HSE06's energies, as differences from r²SCAN+rVV10's. One-shot HSE06 is HSE06's energy and levels on r²SCAN+rVV10's orbitals, without self-consistency. There is no vibrational energy, substrate or electrode. The learned potential PET-MAD, with an electrostatic term of ours, relaxed 1998 arrangements of a face on 2 cuts of the crystal, with the inside held, and then 57 whole films. It also relaxed 8 starts made from the forms that like films take at another thickness or strain, in a smaller cell or in a like compound, or from its own with Hf and Zr exchanged. With steps from PET-MAD, r²SCAN+rVV10 relaxed 10 structures, and this is the lowest that keeps the phase. The others ended -0.19, +0.23, +0.43, +0.57, +0.62, +0.68, +0.88, +0.90 and +0.90 eV from it. No larger cell was searched, and no other phase unless this film or a like one fell into it. Every atom was free, with no symmetry. The other functionals' values are single points on that structure and on its crystal's. By our own marks, a film keeps its phase if at most a twentieth of its middle layers' bonds break, as few are new, and as vectors they lie within 0.35 Å of the crystal's on average. A bond that moves by over 1.2 Å counts as broken.", "known_errors": ["We have no measured energy for this sort of ending.", "The crystals' ionisation energies in HSE06, one-shot or self-consistent, against 9 from photoemission on oxides and GaN: 7% off on average (our mark is 10%), and 3 are too large in size; the changes between them are 71% off (mark 50%), and 24 of 27 go the right way. This missed our marks.", "A search with twice the effort, from another seed, found a lower form, by over 0.02 J/m², in 3 of 34 films with an ending or moved ions that keep their phase. The largest gain was 0.09 J/m², or 8% of their mean surface energy.", "The records give the forms so found, but a film with no such start may have missed as much.", "In PBEsol, Quantum ESPRESSO's energies for each area differ from VASP's by 1.1% on average, in 82 of our bare films.", "On average over the 306 of our bare Hf0.5Zr0.5O2 films that had both, one-shot HSE06 differs from self-consistent HSE06 by 0.2% in the energy for each area, +0.05 eV (+0.6%) in the ionisation energy and +0.13 eV (+2.4%) in the gap."], "doubts": ["Some of these results are doubtful; see the notes after them."], "thickness_at_the_crystal's_density_nm": 1.45, "r²SCAN+rVV10_phase": "Of the 73 bonds that its middle has as cut, it has broken 0, and it has made 0 new. As vectors they lie 0.17 Å from the crystal's. The coordination there is 6.5. So it keeps its phase. It is only metastable, as another film that was found lies 0.19 eV a cell (12 meV per cation) lower in r²SCAN+rVV10, at the same lattice. Of the 81 bonds that that one's middle has as cut, it has broken 7, and it has made 5 new. As vectors they lie 0.56 Å from the crystal's. The coordination there is 6.6. So it has left its phase, as it was cut. Of the compound's crystals that we calculated, each turned and strained to fit, the nearest to its middle is tetragonal (P4₂/nmc), with the atoms a root-mean-square 0.31 Å off, and the next is polar orthorhombic (Pca2₁), at 0.38 Å. That is no close fit.", "energies": {"about": "The film's energy over that of its crystal and the gases, for the area of its two faces, so it's their mean. The cell takes up 12 HF and gives off 6 H2O, as free molecules at 0 K.", "excess_energy_J_per_m2": {"r²SCAN+rVV10": -0.941, "r²SCAN": -1.117, "PBEsol": -0.897, "LDA": -1.003, "one-shot HSE06": -0.992}, "the_compound's_usual_phase": "monoclinic (P2₁/c)", "the_film's_energy_over_that_phase's_crystal_and_the_gases_meV_per_cation": {"r²SCAN+rVV10": -231.4, "r²SCAN": -266.2, "PBEsol": -202.2, "LDA": -244.6, "one-shot HSE06": -218.8}, "its_own_crystal's_part_of_that_meV_per_cation": {"r²SCAN+rVV10": 38.7, "r²SCAN": 54.6, "PBEsol": 55.2, "LDA": 43.3, "one-shot HSE06": 66.1}, "coverage": "8.15 × (O replaced by 2 F) per nm²", "energy_of_the_change_from_the_bare_film_eV": {"for": "each (O replaced by 2 F)", "r²SCAN+rVV10": -2.41, "r²SCAN": -2.349, "PBEsol": -2.089, "LDA": -2.342, "one-shot HSE06": -2.14, "methods_agree_on_the_sign": "yes"}}, "r²SCAN+rVV10_stress": {"about": "The film's stress beyond its crystal's, as the mean of its two faces. It's positive where a face would shrink, and x is along the cell's first axis.", "excess_stress_N_per_m": {"xx": -0.78, "yy": -0.99, "xy": -0.51}}, "r²SCAN+rVV10_polarisation": {"the_crystal's_bound_charge_by_formal_charges": "0.87 e on each face of the cell (38 μC/cm²), positive on the bottom", "cations'_mean_shift_against_the_anions_along_x_y_and_the_normal_A": {"in_the_crystal": [0.0, -0.211, -0.197], "in_the_film's_middle": [-0.011, -0.181, -0.067]}, "about_that_shift": "The film's is the crystal's, plus the mean change in each middle cation's offset from the centre of the 8 anions that are its nearest in the unstrained crystal.", "that_shift_in_the_middle_along_the_crystal's_as_percent_of_it": 62}, "levels_eV": {"the_top's_vacuum_over_the_bottom's": {"r²SCAN+rVV10": 2.55, "r²SCAN": 2.55, "PBEsol": 2.34, "LDA": 2.34}, "about_the_edges": "Against the vacuum beside each face. The film's own edges are its last filled and first empty levels, wherever in the film they lie. The crystal's edges are those of the bulk, placed by the mean potential at the middle layers' cations, so they leave out surface states and confinement.", "the_film's_own_edges": {"r²SCAN+rVV10": {"top": {"ionisation_energy": 9.68, "electron_affinity": 6.4}, "bottom": {"ionisation_energy": 7.13, "electron_affinity": 3.85}, "gap": 3.27}, "one-shot HSE06": {"top": {"ionisation_energy": 10.44, "electron_affinity": 5.9}, "bottom": {"ionisation_energy": 7.89, "electron_affinity": 3.35}, "gap": 4.54}}, "the_crystal's_edges": {"r²SCAN+rVV10": {"top": {"ionisation_energy": 10.16, "electron_affinity": 5.66}, "bottom": {"ionisation_energy": 7.61, "electron_affinity": 3.11}, "gap": 4.5}, "one-shot HSE06": {"top": {"ionisation_energy": 10.91, "electron_affinity": 5.19}, "bottom": {"ionisation_energy": 8.36, "electron_affinity": 2.64}, "gap": 5.72}}, "change_in_the_crystal's_ionisation_energy_from_the_bare_film_as_the_faces'_mean": {"r²SCAN+rVV10": 2.23, "one-shot HSE06": 2.23, "methods_agree_on_the_sign": "yes"}}, "r²SCAN+rVV10_structure": {"about": "Coordinations are Hoppe's effective ones, with their weighted bond lengths. An anion's charge is Bader's, with its hydrogens'. A face's anions are those down to 1.2 Å under its outer layer of cations.", "space_group_within_0.05_A": "P1", "its_cut_leaves_two_like_faces": false, "the_crystal": {"coordination": 6.8, "bond_A": 2.139, "bader_charge_e": 2.67, "anions": ["4 O on 3 cations at 2.11 Å, -1.33 e", "4 O on 4 cations at 2.18 Å, -1.34 e"]}, "layers_of_cations_from_the_top": {"coordination": [6.4, 6.9, 6.3, 6.5, 6.5, 6.6, 7.0, 5.9], "bond_A": [2.083, 2.134, 2.12, 2.129, 2.129, 2.125, 2.133, 2.061], "bader_charge_e": [2.77, 2.72, 2.67, 2.68, 2.67, 2.68, 2.7, 2.73]}, "each_face's_anions_and_any_foreign_ones_inside": {"top": ["1 F on 1 cation at 1.88 Å, -0.65 e", "5 F on 2 cations at 2.12 Å, -0.74 e", "1 O on 3 cations at 2.10 Å, -1.31 e", "1 O on 4 cations at 2.19 Å, -1.34 e"], "bottom": ["1 F on 1 cation at 1.90 Å, -0.68 e", "4 F on 2 cations at 2.11 Å, -0.73 e", "1 F on 3 cations at 2.27 Å, -0.78 e", "1 O on 3 cations at 2.15 Å, -1.30 e", "1 O on 4 cations at 2.21 Å, -1.35 e"]}, "cell_A": [[5.039, 0.0, 0.0], [0.0, 7.304, 0.0], [0.0, 0.0, 31.9]], "fractional_positions": {"F": "0.3263 0.5171 0.7804; 0.8958 0.6555 0.7308; 0.9445 0.3007 0.7230; 0.4444 0.2364 0.7222; 0.4164 0.7509 0.7140; 0.9472 0.9728 0.6922; 0.4076 0.5344 0.3243; 0.0427 0.8389 0.2916; 0.8086 0.5324 0.2833; 0.5313 0.8203 0.2651; 0.5622 0.2453 0.2651; 0.1157 0.0890 0.2196", "Zr": "0.2472 0.4935 0.7231; 0.7356 0.7444 0.6712; 0.2761 0.9996 0.6092; 0.7419 0.2604 0.5508; 0.2645 0.5248 0.4962; 0.7290 0.7808 0.4349; 0.2640 0.0401 0.3785; 0.7454 0.3140 0.3245", "Hf": "0.7300 0.2196 0.6717; 0.2687 0.4724 0.6153; 0.7463 0.7323 0.5609; 0.2654 0.9888 0.5005; 0.7297 0.2467 0.4433; 0.2522 0.5082 0.3890; 0.7153 0.7562 0.3268; 0.2906 0.0425 0.2713", "O": "0.5338 0.4727 0.6715; 0.0419 0.5591 0.6625; 0.5177 0.9967 0.6591; 0.0593 0.2194 0.6334; 0.4758 0.7181 0.6135; 0.9508 0.8331 0.6108; 0.5403 0.2600 0.6072; 0.9677 0.4834 0.5720; 0.5400 0.9812 0.5555; 0.0680 0.0993 0.5503; 0.4880 0.5125 0.5493; 0.0625 0.7522 0.5197; 0.4740 0.2389 0.4979; 0.5341 0.7717 0.4913; 0.9452 0.3566 0.4911; 0.9429 0.0049 0.4594; 0.5252 0.5004 0.4408; 0.0651 0.6313 0.4378; 0.4619 0.0267 0.4342; 0.0438 0.2644 0.4012; 0.4594 0.7594 0.3807; 0.5246 0.2884 0.3783; 0.9303 0.8903 0.3740; 0.8993 0.5411 0.3566; 0.5348 0.0223 0.3266; 0.0842 0.1815 0.3152"}}, "notes_on_the_results": {"doubts": ["By formal charges, the crystal's polarisation and any moved ions leave over 11 μC/cm² on each face. So its energy and stress include those of the field and the changed polarisation throughout it, and aren't its faces' own.", "It lies on another cut of the crystal than the one that breaks the fewest bonds, on which it ended higher or left its phase. Its cut leaves part of a rumpled layer on each face, so each of its layers here joins parts of two. Like films may lie on either cut, and a difference between them can be mainly due to that.", "The bare film that its change counts from lies on another cut of the crystal, so that change includes rearranging the film from one cut to the other.", "The bare film that its change counts from is only metastable, 0.21 J/m² over one that has left the phase, in r²SCAN+rVV10.", "No barrier towards the lower film was calculated, so this one may only rest on a shoulder on the way there."]}, "run_times": ["a crystal's r²SCAN+rVV10 relaxation in VASP, with steps from PET-MAD, 5 runs (12 to 24 atoms): 246 to 776 s each on 16 vCPUs (AMD EPYC, Intel Xeon).", "a search of the faces with the learned potential PET-MAD, 6 runs (48 to 54 atoms): 270 to 526 s each on 16 vCPUs (AMD EPYC, Intel Xeon).", "a film's r²SCAN+rVV10 relaxation in VASP, with steps from PET-MAD, 15 runs (48 to 54 atoms): 386 to 1,906 s each on 16 vCPUs (AMD EPYC, Intel Xeon).", "relaxations with the learned potential PET-MAD, 7 runs (48 to 54 atoms): 37 to 97 s each on 8 vCPUs (AMD EPYC, Intel Xeon).", "a film's single points in VASP, in r²SCAN+rVV10, r²SCAN, PBEsol and the LDA, with Bader's charges by critic2, 2 runs (48 to 54 atoms): 594 to 1,227 s each on 16 vCPUs (AMD EPYC, Intel Xeon).", "a film's one-shot HSE06 single point in VASP, after one in r²SCAN+rVV10, 2 runs (48 to 54 atoms): 612 to 819 s each on 16 vCPUs (AMD EPYC, Intel Xeon).", "a crystal's single points in VASP, in r²SCAN+rVV10, r²SCAN, PBEsol and the LDA, with Bader's charges by critic2 (12 atoms): 143 s on 8 vCPUs (Intel Xeon).", "a crystal's one-shot HSE06 single point in VASP, after one in r²SCAN+rVV10, 3 runs (12 atoms): 174 to 288 s each on 8 vCPUs (AMD EPYC).", "a crystal's single points in VASP, in r²SCAN+rVV10, r²SCAN, PBEsol and the LDA, with Bader's charges by critic2, 2 runs (12 atoms): 169 to 322 s each on 16 vCPUs (AMD EPYC).", "a film's HSE06 single point in VASP, after one in r²SCAN+rVV10 (48 atoms): 5,408 s on 32 vCPUs (Intel Xeon).", "a crystal's HSE06 single point in VASP, after one in r²SCAN+rVV10 (12 atoms): 976 s on 32 vCPUs (AMD EPYC).", "a molecule's r²SCAN+rVV10 relaxation in VASP, and its single points in the other functionals, 2 runs (2 to 3 atoms): 457 to 496 s each on 16 vCPUs (AMD EPYC)."]}